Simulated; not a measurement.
{"material": "amorphous SiO₂/largely crystalline HfO₂ with an oxide layer of 50% Ba and 50% W", "family": "dipole layers between amorphous silica and largely crystalline hafnia", "design": {"dopant": "Ba", "codopant": "W", "share": 50}, "added_cations_1e14_per_cm2": {"Ba": 3.63, "W": 3.63}, "method": "Learned potentials made this structure. NEP89 quenched the two films, and PET-MAD relaxed them, and then, with every mass set to 25 u, melted the middle of the stack at 5000 K, held it at 3200 K for 4.5 ps, cooled it to 1400 K in 9 ps and then to 100 K, and relaxed it. r²SCAN at 500 eV (PAW, Γ point, dipole correction) then relaxed it for up to 12 steps, towards 0.12 eV/Å. Atoms tagged 0 stayed where the potentials put them, and those tagged 2 moved as one body. The undoped stacks' and crystalline oxides' values were calculated beforehand in the DFT code, with the same PAW files. A threshold shift is the vacuum step of a blank, which is the same stack with a layer of HfO₂, less this stack's.", "check_against_measurements": "This method missed its check: for six elements, differences between mean shifts were 0.32 V off, where 0.25 was allowed and predicting no change gives 0.44. That supports a large change's direction, and not its size. The other quantities are unchecked. No measured shift was compared for Ba. No measured shift was compared for W.", "limits": "There is no silicon channel, gate metal or fixed charge, and the layer was put at the interface by hand. The potentials have no explicit long-range electrostatics. PET-MAD's energies favour large dipoles more than r²SCAN's do, so it probably exaggerates differences between layers. The slab's free faces can set its gap. The melt's height is fixed by an assumed volume for each oxide, which the added thickness mostly repeats.", "note": "This is one small glass. Its step scatters from glass to glass by 0.6 to 1.2 V, depending on the layer, so only the mean of many is a prediction. A state's shares are as the DFT code divides it among the atoms, and another division would give other shares.", "zero_of_the_shifts": "The blank only adds HfO₂ to HfO₂, which should shift nothing, yet its vacuum step lies 0.26 ± 0.05 V from that of the stack with no layer, for an unknown cause. So the zero of these shifts is unsure by about that much, and those from the blank were mostly more negative than the measured ones.", "threshold_shift_of_all_cells_V": {"mean": -0.804, "standard_error": 0.086, "cells": 128, "mean_from_the_stack_with_no_layer": -0.54}, "r2SCAN": {"vacuum_step_hafnia_less_silica_eV": -0.97, "slab_gap_eV": 3.734, "highest_filled_state_shares": {"O": 0.93, "Si": 0.04, "Hf": 0.0, "W": 0.0, "Ba": 0.02}, "lowest_empty_state_shares": {"O": 0.41, "Si": 0.0, "Hf": 0.03, "W": 0.53, "Ba": 0.02}, "threshold_shift_V": -0.412, "largest_force_left_eV_per_angstrom": 0.449, "dopants": {"Ba": {"effective_coordination_number": 6.72, "oxygen_bond_angstrom": 2.789, "share_of_its_oxygens_on_Si": 0.22, "share_of_its_oxygens_on_Hf": 0.43}, "W": {"effective_coordination_number": 3.99, "oxygen_bond_angstrom": 1.796, "share_of_its_oxygens_on_Si": 0.0, "share_of_its_oxygens_on_Hf": 0.44}}, "Si_O_Si_bridges": 47, "oxygens_on_one_Si": 2, "O_O_bonds": 0}, "structure_from_the_learned_potentials": {"cell_angstrom": [10.5, 10.5, 30.0], "elements": "O O O O O O O O Si O Si O O O Si O Si O O Si O Si O O Si Si Si O O O Si O O O Si O Si O O O Si O O O O O O O O Si Si Si Si O Si O O O O Si O O Si O Si O Si O O O Si Si Hf O O Hf Hf O O O O Hf O O O O O Hf O Hf O O O O Hf O O Hf O Hf O Hf O O O O O O Hf O O O O Hf Hf Hf O Hf O O Hf O O O Hf O Hf O O O Hf Hf O O Hf O Hf O O O Hf O Hf O O W Ba W O O O O O W O O O O Ba O Ba O W Ba O O O O", "tags": "001010101101101100101000000111100101010101101000101000101111001110101011212122221212212111121121211212122211222212112122112122122122112111121211111111111111111111111111", "positions_angstrom": [[5.346, 7.885, 5.405], [6.791, 5.822, 5.806], [5.904, 0.238, 9.88], [0.037, 2.566, 6.621], [6.486, 6.57, 11.963], [3.437, 4.273, 8.04], [8.827, 5.494, 12.008], [1.665, 0.792, 5.653], [3.622, 8.981, 10.987], [7.393, 2.213, 10.26], [1.586, 2.216, 6.415], [7.315, 5.053, 9.882], [0.081, 8.96, 10.533], [2.336, 8.826, 7.151], [7.398, 0.768, 9.445], [1.89, 3.235, 10.04], [7.77, 0.373, 6.254], [4.191, 5.452, 5.781], [6.768, 3.912, 12.225], [1.474, 7.513, 7.628], [5.239, 1.858, 11.83], [8.383, 5.905, 6.075], [7.542, 0.557, 7.849], [5.347, 9.317, 7.601], [9.937, 8.491, 5.865], [5.214, 8.133, 8.716], [2.143, 9.734, 5.79], [0.221, 3.71, 11.885], [4.786, 8.531, 12.014], [3.851, 8.327, 9.542], [9.964, 10.391, 11.014], [5.153, 6.782, 7.801], [8.458, 3.424, 7.94], [2.277, 2.244, 12.537], [2.932, 2.97, 8.855], [3.494, 0.078, 10.868], [5.375, 6.476, 6.204], [7.248, 9.166, 12.354], [8.534, 5.994, 7.7], [2.288, 8.299, 11.603], [9.028, 3.075, 6.442], [7.573, 1.385, 12.81], [9.901, 4.897, 9.662], [8.937, 9.77, 5.955], [0.648, 6.382, 11.488], [9.098, 7.178, 5.328], [3.725, 9.862, 5.349], [1.899, 6.135, 6.848], [8.64, 10.48, 10.085], [8.52, 4.809, 8.811], [6.315, 8.133, 11.547], [2.922, 4.879, 6.609], [5.168, 9.394, 5.973], [10.449, 7.977, 7.32], [8.071, 10.351, 13.205], [0.84, 8.941, 5.086], [6.37, 8.11, 9.892], [0.418, 1.186, 10.837], [9.575, 10.247, 12.573], [1.249, 2.51, 11.383], [6.382, 10.398, 5.54], [2.355, 1.893, 7.801], [1.064, 7.708, 10.664], [4.251, 2.254, 9.458], [6.786, 2.35, 11.792], [8.192, 1.866, 5.746], [4.677, 1.128, 10.506], [2.261, 3.598, 5.817], [1.537, 7.223, 9.21], [8.988, 4.465, 5.591], [10.19, 5.082, 11.251], [7.315, 5.263, 11.506], [3.92, 2.4, 24.489], [9.582, 5.799, 19.209], [2.631, 4.154, 24.859], [5.617, 7.48, 19.537], [1.254, 4.152, 23.389], [0.132, 9.403, 23.092], [7.912, 5.896, 22.898], [7.906, 9.398, 22.898], [4.729, 2.078, 15.671], [3.916, 9.4, 24.49], [4.045, 4.16, 21.022], [5.385, 5.902, 23.091], [5.071, 7.651, 24.91], [6.772, 4.109, 21.211], [2.658, 9.401, 22.906], [5.512, 4.158, 19.55], [6.693, 6.304, 15.253], [0.312, 4.097, 19.578], [4.367, 2.487, 19.209], [7.876, 7.649, 24.85], [9.267, 0.622, 20.947], [0.724, 9.553, 15.008], [1.254, 7.654, 23.391], [1.496, 7.673, 21.254], [2.626, 0.651, 24.86], [2.707, 9.457, 20.815], [1.554, 5.951, 19.344], [3.922, 5.9, 24.487], [3.986, 0.01, 18.161], [6.505, 4.152, 23.384], [4.034, 0.519, 20.79], [10.317, 7.653, 24.914], [5.072, 4.151, 24.911], [2.628, 7.654, 24.862], [9.524, 2.447, 19.154], [1.556, 4.144, 21.222], [9.165, 9.4, 24.482], [2.662, 5.904, 22.905], [0.134, 2.403, 23.093], [5.381, 9.403, 23.094], [1.523, 2.31, 19.339], [9.167, 2.402, 24.482], [5.57, 0.782, 19.398], [0.17, 0.653, 19.484], [5.068, 0.652, 24.913], [2.948, 2.378, 20.743], [7.875, 0.654, 24.847], [10.315, 0.652, 24.911], [0.204, 7.618, 19.524], [6.752, 0.694, 21.172], [7.878, 4.154, 24.86], [6.763, 7.623, 21.253], [6.498, 0.653, 23.381], [7.909, 2.41, 22.898], [8.079, 9.374, 20.761], [0.137, 5.904, 23.098], [10.319, 4.15, 24.913], [1.472, 0.64, 21.252], [1.252, 0.652, 23.389], [9.166, 5.9, 24.484], [8.951, 5.157, 16.13], [9.281, 7.622, 21.005], [6.501, 7.652, 23.381], [3.989, 7.868, 20.652], [2.923, 5.918, 20.748], [4.425, 9.643, 15.346], [6.541, 9.347, 19.33], [2.66, 2.399, 22.907], [8.246, 5.838, 20.802], [5.382, 2.403, 23.093], [8.177, 2.405, 20.756], [6.871, 5.886, 19.338], [1.421, 9.399, 19.274], [4.56, 0.489, 16.473], [8.061, 8.793, 16.765], [0.738, 0.601, 15.856], [6.869, 2.44, 19.171], [8.033, 10.23, 14.778], [5.599, 7.546, 17.421], [2.452, 1.009, 16.187], [9.337, 4.101, 21.071], [0.057, 5.67, 16.584], [4.337, 5.841, 19.199], [0.033, 7.355, 17.317], [6.264, 0.529, 17.204], [9.362, 9.304, 19.159], [7.86, 2.597, 16.495], [1.045, 5.794, 15.112], [2.656, 3.397, 14.631], [5.846, 4.438, 17.278], [5.48, 6.003, 16.435], [2.628, 7.91, 14.346], [0.712, 4.237, 17.449], [10.241, 0.509, 17.354], [0.087, 1.956, 14.953], [3.95, 5.884, 15.527]]}, "structure_after_r2SCAN": {"cell_angstrom": [10.5, 10.5, 30.0], "elements": "O O O O O O O O Si O Si O O O Si O Si O O Si O Si O O Si Si Si O O O Si O O O Si O Si O O O Si O O O O O O O O Si Si Si Si O Si O O O O Si O O Si O Si O Si O O O Si Si Hf O O Hf Hf O O O O Hf O O O O O Hf O Hf O O O O Hf O O Hf O Hf O Hf O O O O O O Hf O O O O Hf Hf Hf O Hf O O Hf O O O Hf O Hf O O O Hf Hf O O Hf O Hf O O O Hf O Hf O O W Ba W O O O O O W O O O O Ba O Ba O W Ba O O O O", "tags": "001010101101101100101000000111100101010101101000101000101111001110101011212122221212212111121121211212122211222212112122112122122122112111121211111111111111111111111111", "positions_angstrom": [[5.346, 7.885, 5.405], [6.791, 5.822, 5.806], [5.891, 0.21, 9.867], [0.037, 2.566, 6.621], [6.446, 6.434, 11.93], [3.437, 4.273, 8.04], [8.864, 5.565, 11.967], [1.665, 0.792, 5.653], [3.655, 8.952, 11.026], [7.536, 2.042, 10.332], [1.586, 2.216, 6.415], [7.323, 4.963, 9.892], [0.177, 8.89, 10.442], [2.336, 8.826, 7.151], [7.412, 0.659, 9.446], [1.836, 3.253, 9.984], [7.77, 0.373, 6.254], [4.191, 5.452, 5.781], [6.996, 3.763, 12.228], [1.474, 7.513, 7.628], [5.318, 1.819, 11.834], [8.383, 5.905, 6.075], [7.542, 0.557, 7.849], [5.347, 9.317, 7.601], [9.937, 8.491, 5.865], [5.214, 8.133, 8.716], [2.143, 9.734, 5.79], [0.116, 3.616, 11.802], [4.857, 8.482, 11.975], [3.864, 8.351, 9.547], [9.988, 10.3, 10.86], [5.153, 6.782, 7.801], [8.458, 3.424, 7.94], [2.201, 2.12, 12.401], [2.932, 2.97, 8.855], [3.519, 0.049, 10.929], [5.375, 6.476, 6.204], [7.337, 8.972, 12.279], [8.534, 5.994, 7.7], [2.342, 8.208, 11.616], [9.028, 3.075, 6.442], [7.566, 1.175, 12.904], [9.912, 4.938, 9.63], [8.937, 9.77, 5.955], [0.75, 6.288, 11.486], [9.098, 7.178, 5.328], [3.725, 9.862, 5.349], [1.899, 6.135, 6.848], [8.637, 10.264, 9.973], [8.52, 4.809, 8.811], [6.329, 7.996, 11.495], [2.922, 4.879, 6.609], [5.168, 9.394, 5.973], [10.449, 7.977, 7.32], [8.155, 10.136, 13.107], [0.84, 8.941, 5.086], [6.398, 8.036, 9.85], [0.36, 1.144, 10.648], [9.608, 10.16, 12.412], [1.174, 2.452, 11.272], [6.382, 10.398, 5.54], [2.355, 1.893, 7.801], [1.141, 7.637, 10.651], [4.222, 2.247, 9.511], [6.891, 2.206, 11.838], [8.192, 1.866, 5.746], [4.682, 1.107, 10.535], [2.261, 3.598, 5.817], [1.593, 7.154, 9.192], [8.988, 4.465, 5.591], [10.201, 5.048, 11.221], [7.362, 5.168, 11.518], [3.801, 1.176, 23.953], [9.442, 4.61, 18.585], [2.512, 2.929, 24.323], [5.509, 6.267, 18.995], [1.136, 2.928, 22.853], [0.013, 8.178, 22.556], [7.793, 4.671, 22.362], [7.788, 8.173, 22.362], [4.225, 0.676, 15.23], [3.798, 8.176, 23.953], [3.913, 2.96, 20.46], [5.266, 4.677, 22.555], [4.952, 6.426, 24.374], [6.646, 2.89, 20.685], [2.539, 8.176, 22.37], [5.371, 2.928, 19.005], [6.14, 4.927, 14.576], [0.167, 2.864, 19.044], [4.214, 1.249, 18.666], [7.757, 6.425, 24.314], [9.142, -0.588, 20.471], [0.099, 8.288, 14.384], [1.135, 6.429, 22.854], [1.4, 6.436, 20.714], [2.507, -0.574, 24.324], [2.627, 8.257, 20.278], [1.41, 4.714, 18.756], [3.803, 4.676, 23.951], [3.832, -1.371, 17.764], [6.387, 2.928, 22.848], [3.921, -0.671, 20.311], [10.198, 6.429, 24.378], [4.954, 2.927, 24.375], [2.509, 6.429, 24.326], [9.376, 1.211, 18.666], [1.434, 2.932, 20.674], [9.046, 8.176, 23.945], [2.543, 4.68, 22.369], [0.016, 1.178, 22.557], [5.262, 8.178, 22.558], [1.391, 1.112, 18.778], [9.048, 1.177, 23.946], [5.433, -0.442, 18.886], [0.03, -0.57, 19.005], [4.949, -0.573, 24.377], [2.811, 1.171, 20.206], [7.756, -0.571, 24.31], [10.196, -0.573, 24.374], [0.084, 6.458, 19.04], [6.629, -0.528, 20.645], [7.759, 2.93, 24.323], [6.642, 6.39, 20.712], [6.379, -0.572, 22.845], [7.79, 1.185, 22.362], [7.939, 8.168, 20.254], [0.019, 4.679, 22.562], [10.201, 2.926, 24.376], [1.36, -0.559, 20.714], [1.133, -0.572, 22.852], [9.048, 4.675, 23.948], [8.53, 4.431, 15.784], [9.157, 6.389, 20.492], [6.382, 6.428, 22.844], [3.869, 6.654, 20.091], [2.783, 4.712, 20.178], [4.438, 8.239, 14.935], [6.433, 8.138, 18.809], [2.541, 1.174, 22.371], [8.108, 4.628, 20.266], [5.264, 1.178, 22.557], [8.034, 1.19, 20.25], [6.737, 4.641, 18.811], [1.285, 8.196, 18.786], [4.34, -0.89, 16.041], [7.937, 7.795, 16.249], [0.39, -0.727, 15.327], [6.727, 1.226, 18.672], [8.237, 9.854, 14.667], [5.639, 6.329, 16.908], [2.145, -0.835, 15.694], [9.212, 2.915, 20.516], [-0.326, 4.642, 16.326], [4.209, 4.642, 18.619], [-0.112, 6.379, 16.917], [6.047, -0.631, 16.73], [9.226, 8.115, 18.693], [7.908, 1.553, 16.18], [0.656, 4.753, 14.857], [2.291, 2.382, 14.808], [5.625, 3.166, 16.774], [5.213, 4.774, 16.007], [2.244, 6.794, 14.134], [0.215, 2.979, 16.908], [10.028, -0.734, 16.91], [0.131, 0.884, 14.64], [3.526, 4.793, 15.426]]}, "run_times": ["melt and quench of 2 cells with the learned potential PET-MAD, 64 runs (168 atoms): 2,217 to 6,016 s each on 4 vCPUs (AMD EPYC, Intel Xeon).", "r²SCAN relaxation, 128 runs (168 atoms): 144 to 1,282 s each on 16 vCPUs (AMD EPYC, Intel Xeon).", "HSE06 single point, 4 runs (168 atoms): 447 to 1,241 s each on 16 vCPUs (AMD EPYC, Intel Xeon)."]}